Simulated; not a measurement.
{"formula": "KBaAs", "space_group": "P6_3/mmc", "property": "spin–orbit splittings at the band edges", "method": {"name": "r²SCAN with spin–orbit coupling", "program": "dft", "known_error": "In our tests on 11 semiconductors with no atom heavier than tellurium, r²SCAN's split-off energies were typically 5% under the measured ones (in Carrier and Wei, arXiv:cond-mat/0403409), while its gaps are usually too narrow, and its spin splittings have had only one test against measurement (Sakano et al., arXiv:1205.3005)."}, "notes": ["The bands, and so the gap, were made self-consistent with spin–orbit coupling, with no atom moved.", "The crystal has an inversion, which with time reversal keeps every level twofold, so no band's spins are split."], "caution": "The crystal's structure or ground state is in some doubt; see the notes after the results.", "values": {"r²SCAN_gap_without_the_coupling_eV": 0.91, "r²SCAN_gap_with_the_coupling_eV": 0.91, "valence_top_at": "Γ", "conduction_bottom_at": "K", "valence_spin_splitting_meV": 0, "valence_spin_splitting_coefficient_α_eV_Å": 0, "conduction_spin_splitting_meV": 0, "conduction_spin_splitting_coefficient_α_eV_Å": 0}, "structure": {"cell": {"a": 5.669, "c": 7.062}, "sites": [["K", "2a", 0, 0, 0], ["Ba", "2c", "1/3", "2/3", 0.25], ["As", "2d", "1/3", "2/3", 0.75]], "relaxed_in": "r²SCAN+rVV10", "starting_structure": "a guess, made by putting other elements into another crystal's structure, and relaxing or resizing it with learned potentials"}, "ground_state": {"method": "r²SCAN+rVV10", "program": "dft", "energy_above_hull_meV_per_atom": 0, "magnetic_order": "none"}, "notes_on_the_results": {"notes": ["Without the coupling, neither edge is a threefold level that lies clear of the other bands, so no split-off energy is given.", "The remaining notes are on the crystal's structure and ground state.", "At its size, the gap in r²SCAN+rVV10 is typically 20 to 40% too narrow, by our tests, and can be under half the real one."]}, "run_times": {"this_property": ["r²SCAN single point, 2 runs (6 atoms): 6 s (4×4×4 k-mesh) and 8 s (294 k-points) on 4 vCPUs (Intel Xeon).", "r²SCAN single point with band energies, 2 runs (6 atoms, 4×4×4 k-mesh): 5 s (bands at 12 k-points) and 14 s (bands at 49 k-points) on 4 vCPUs.", "r²SCAN+SOC single point with band energies (6 atoms, 4×4×4 k-mesh, with a search for the band edges over many further k-points): 7 s on 16 vCPUs (Intel Xeon).", "Together these used 4.1 vCPU-minutes."]}}